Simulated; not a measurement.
{"formula": "CuGaSe2", "space_group": "I-42d", "property": "sound speeds, the Debye temperature, and rough estimates of the thermal conductivity", "method": {"name": "Christoffel's equation for sound, starting from the crystal as relaxed in vdW-DF2", "program": "VASP 6.6.1", "run_in": "vdW-DF2", "by_quantity": ["Debye temperature, longitudinal speed of sound, transverse speed of sound: vdW-DF2, from the elastic constants"], "in_general": "The elastic constants, from strained cells in the ground state's own method, give the speeds and the Debye temperature. Cahill's model gives the conductivity of a glass, and Slack's formula a rough one for the crystal, with no scattering calculated and the anharmonicity guessed from Poisson's ratio. In our test on 51 measured crystals, with r²SCAN's elastic constants, Slack's was typically off by a factor of 2.6, either way. The ground state's own program gives the stresses. Our own scripts fit the elastic constants to them, and apply the published formulas."}, "values": {"longitudinal_sound_speed_of_a_polycrystal_in_km/s": 4.0, "shear_sound_speed_of_a_polycrystal_in_km/s": 2.19, "Debye_mean_of_the_sound_speeds_in_km/s": 2.42, "highest_sound_speed_in_any_direction_in_km/s": 4.28, "lowest_sound_speed_in_any_direction_in_km/s": 1.73, "acoustic_impedance_of_a_polycrystal_in_MRayl": 19.3, "Debye_temperature_from_the_elastic_constants_in_K": 246, "least_lattice_thermal_conductivity_at_300_K_by_Cahill's_model_in_W/(m_K)": 0.52, "lattice_thermal_conductivity_at_300_K_by_Slack's_formula_in_W/(m_K)": null}, "structure": {"cell": {"a": 5.869, "c": 11.643}, "sites": [["Cu", "4a", 0, 0, 0], ["Ga", "4b", 0, 0, 0.5], ["Se", "8d", 0.2456, 0.25, 0.125]], "relaxed_in": "vdW-DF2", "starting_structure": "a measured one from the Crystallography Open Database"}, "notes_on_the_results": {"notes": ["Sound, from the elastic constants by VASP's vdW-DF2: in a polycrystal 4.00 km/s lengthwise and 2.19 in shear, from a bulk modulus of 46.1 GPa, a shear modulus of 23.2 GPa and a density of 4.82 g/cm³. Its acoustic impedance is 19.3 MRayl.", "The three waves' speeds in km/s are 3.69, 2.57 and 2.57 along a; 3.67, 2.57 and 2.57 along c. Over all directions they range from 1.73 to 4.28.", "Debye temperature: 246 K, from a mean speed of 2.42 km/s, which is over the single crystal's directions and weights the slowest waves most.", "Cahill's model gives 0.52 W/(m K) at 300 K for the conductivity that its lattice would have as a glass, which is roughly the least that it could have.", "In vdW-DF2 it is a metal, whose electrons carry and scatter heat, so Slack's estimate is left out."]}, "run_times": {"this_calculation": ["The learned potential PET-OMat, finite-difference Hessian to precondition DFT's relaxation, 4 runs (8 atoms): 7 to 11 s each on 4 vCPUs, summing to 34 s.", "VASP, vdW-DF2 relaxation in a fixed cell for the elastic constants, 4 runs (8 atoms, 12×12×12 k-mesh, 3 steps): 11 to 37 min each on 16 vCPUs (AMD EPYC), summing to 86 min.", "Together these used 23 vCPU-hours."]}}